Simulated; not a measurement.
{"material": "amorphous SiO₂/largely crystalline HfO₂ with an oxide layer of 50% Sr and 50% V", "family": "dipole layers between amorphous silica and largely crystalline hafnia", "design": {"dopant": "V", "codopant": "Sr", "share": 50}, "added_cations_1e14_per_cm2": {"Sr": 3.63, "V": 3.63}, "method": "Learned potentials made this structure. NEP89 quenched the two films, and PET-MAD relaxed them, and then, with every mass set to 25 u, melted the middle of the stack at 5000 K, held it at 3200 K for 4.5 ps, cooled it to 1400 K in 9 ps and then to 100 K, and relaxed it. r²SCAN at 500 eV (PAW, Γ point, dipole correction) then relaxed it for up to 12 steps, towards 0.12 eV/Å. Atoms tagged 0 stayed where the potentials put them, and those tagged 2 moved as one body. The undoped stacks' and crystalline oxides' values were calculated beforehand in the DFT code, with the same PAW files. A threshold shift is the vacuum step of a blank, which is the same stack with a layer of HfO₂, less this stack's.", "check_against_measurements": "This method missed its check: for six elements, differences between mean shifts were 0.32 V off, where 0.25 was allowed and predicting no change gives 0.44. That supports a large change's direction, and not its size. The other quantities are unchecked. Measured with Sr alone, in other stacks: the most negative of five caps of unknown dose (Kirsch et al., Applied Physics Letters, 2008), whose shifts were 0.25 to 0.6 V in size (Sivasubramani et al., VLSI Symposium 2007). No measured shift was compared for V.", "limits": "There is no silicon channel, gate metal or fixed charge, and the layer was put at the interface by hand. The potentials have no explicit long-range electrostatics. PET-MAD's energies favour large dipoles more than r²SCAN's do, so it probably exaggerates differences between layers. The slab's free faces can set its gap. The melt's height is fixed by an assumed volume for each oxide, which the added thickness mostly repeats.", "note": "This is one small glass. Its step scatters from glass to glass by 0.6 to 1.2 V, depending on the layer, so only the mean of many is a prediction. A state's shares are as the DFT code divides it among the atoms, and another division would give other shares.", "zero_of_the_shifts": "The blank only adds HfO₂ to HfO₂, which should shift nothing, yet its vacuum step lies 0.26 ± 0.05 V from that of the stack with no layer, for an unknown cause. So the zero of these shifts is unsure by about that much, and those from the blank were mostly more negative than the measured ones.", "threshold_shift_of_all_cells_V": {"mean": -0.648, "standard_error": 0.08, "cells": 126, "mean_from_the_stack_with_no_layer": -0.387}, "r2SCAN": {"vacuum_step_hafnia_less_silica_eV": -1.77, "slab_gap_eV": 2.623, "highest_filled_state_shares": {"O": 0.94, "Si": 0.05, "Hf": 0.0, "Sr": 0.01, "V": 0.0}, "lowest_empty_state_shares": {"O": 0.28, "Si": 0.01, "Hf": 0.02, "Sr": 0.01, "V": 0.68}, "threshold_shift_V": 0.387, "largest_force_left_eV_per_angstrom": 0.114, "dopants": {"Sr": {"effective_coordination_number": 5.57, "oxygen_bond_angstrom": 2.559, "share_of_its_oxygens_on_Si": 0.43, "share_of_its_oxygens_on_Hf": 0.33}, "V": {"effective_coordination_number": 3.86, "oxygen_bond_angstrom": 1.707, "share_of_its_oxygens_on_Si": 0.06, "share_of_its_oxygens_on_Hf": 0.62}}, "Si_O_Si_bridges": 45, "oxygens_on_one_Si": 5, "O_O_bonds": 0}, "structure_from_the_learned_potentials": {"cell_angstrom": [10.5, 10.5, 30.0], "elements": "O O O O O O O O Si O Si O O O Si O Si O O Si O Si O O Si Si Si O O O Si O O O Si O Si O O O Si O O O O O O O O Si Si Si Si O Si O O O O Si O O Si O Si O Si O O O Si Si Hf O O Hf Hf O O O O Hf O O O O O Hf O Hf O O O O Hf O O Hf O Hf O Hf O O O O O O Hf O O O O Hf Hf Hf O Hf O O Hf O O O Hf O Hf O O O Hf Hf O O Hf O Hf O O O Hf O Hf O O Sr V Sr O O O Sr V O V O O O O O O O V O O Sr", "tags": "0010101011011011001010000001111001010101011010001010001011110011101010112121222212122121111211212112121222112222121121221121221221221121111212111111111111111111111111", "positions_angstrom": [[5.346, 7.885, 5.742], [6.791, 5.822, 6.143], [9.691, 9.955, 12.231], [0.037, 2.566, 6.958], [5.146, 4.492, 11.608], [3.437, 4.273, 8.377], [7.067, 6.238, 12.258], [1.665, 0.792, 5.99], [2.982, 9.083, 11.174], [7.858, 1.96, 10.504], [1.586, 2.216, 6.752], [7.182, 4.872, 10.027], [10.32, 8.031, 10.767], [2.336, 8.826, 7.489], [8.202, 0.596, 9.662], [1.635, 3.499, 10.034], [7.77, 0.373, 6.591], [4.191, 5.452, 6.119], [7.497, 3.651, 12.426], [1.474, 7.513, 7.965], [5.589, 1.946, 12.127], [8.383, 5.905, 6.412], [7.542, 0.557, 8.187], [5.347, 9.317, 7.939], [9.937, 8.491, 6.202], [5.214, 8.133, 9.053], [2.143, 9.734, 6.128], [0.13, 3.194, 12.23], [4.778, 7.531, 12.429], [3.893, 8.686, 9.912], [0.013, 9.675, 10.831], [5.153, 6.782, 8.138], [8.458, 3.424, 8.278], [3.232, 3.248, 12.747], [2.932, 2.97, 9.192], [3.746, 9.992, 12.301], [5.375, 6.476, 6.541], [7.531, 10.014, 10.664], [8.534, 5.994, 8.038], [2.227, 7.8, 11.89], [9.028, 3.075, 6.78], [7.734, 0.888, 12.958], [9.823, 4.766, 10.077], [8.937, 9.77, 6.292], [1.101, 5.593, 11.612], [9.098, 7.178, 5.666], [3.725, 9.862, 5.687], [1.899, 6.135, 7.185], [9.787, 0.108, 9.68], [8.52, 4.809, 9.148], [6.252, 7.631, 11.91], [2.922, 4.879, 6.946], [5.168, 9.394, 6.31], [10.449, 7.977, 7.657], [8.048, 9.97, 12.207], [0.84, 8.941, 5.423], [6.275, 7.821, 10.249], [1.622, 9.964, 10.76], [7.215, 8.713, 12.767], [3.62, 10.062, 13.892], [6.382, 10.398, 5.877], [2.355, 1.893, 8.139], [1.106, 7.053, 10.94], [4.034, 2.451, 10.223], [7.205, 2.104, 12.012], [8.192, 1.866, 6.083], [4.407, 2.998, 11.724], [2.261, 3.598, 6.155], [1.749, 7.048, 9.467], [8.988, 4.465, 5.928], [0.507, 4.117, 11.028], [6.748, 4.83, 11.572], [3.932, 2.46, 24.151], [4.637, 9.22, 14.774], [2.643, 4.213, 24.521], [5.764, 7.663, 18.751], [1.267, 4.212, 23.052], [0.144, 9.462, 22.755], [7.924, 5.955, 22.561], [7.919, 9.457, 22.56], [5.104, 6.317, 15.069], [3.929, 9.46, 24.152], [9.499, 6.102, 18.882], [5.398, 5.961, 22.754], [5.083, 7.71, 24.573], [6.278, 2.475, 19.32], [2.671, 9.46, 22.569], [5.413, 4.362, 19.323], [1.863, 7.732, 20.833], [0.123, 4.315, 18.995], [10.02, 0.836, 17.06], [7.889, 7.709, 24.513], [6.789, 0.563, 20.874], [9.264, 4.174, 20.577], [1.266, 7.713, 23.053], [9.261, 6.559, 15.462], [2.638, 0.71, 24.523], [2.894, 9.67, 20.461], [4.02, 4.113, 20.852], [3.934, 5.96, 24.149], [9.245, 0.83, 20.323], [6.518, 4.212, 23.046], [3.972, 0.971, 20.176], [10.329, 7.713, 24.577], [5.085, 4.211, 24.574], [2.641, 7.713, 24.525], [6.691, 7.793, 16.63], [1.44, 4.205, 20.898], [9.177, 9.46, 24.144], [2.674, 5.964, 22.568], [0.147, 2.462, 22.755], [5.393, 9.462, 22.756], [3.537, 3.385, 18.617], [9.179, 2.461, 24.145], [5.673, 0.518, 19.008], [0.26, 0.567, 19.016], [5.08, 0.711, 24.576], [2.689, 2.54, 20.396], [7.887, 0.713, 24.509], [10.328, 0.711, 24.573], [0.375, 7.659, 19.202], [3.204, 3.112, 15.809], [7.89, 4.213, 24.522], [6.799, 7.677, 20.776], [6.51, 0.712, 23.044], [7.921, 2.469, 22.561], [8.207, 9.394, 20.429], [0.15, 5.963, 22.76], [10.332, 4.21, 24.575], [1.516, 0.73, 20.911], [1.264, 0.712, 23.051], [9.179, 5.959, 24.147], [7.286, 0.919, 17.364], [1.608, 9.536, 18.947], [6.513, 7.712, 23.043], [4.562, 9.148, 19.518], [2.803, 5.792, 20.52], [4.25, 7.728, 17.202], [9.588, 9.284, 18.842], [2.672, 2.458, 22.57], [8.183, 5.997, 20.43], [5.395, 2.462, 22.756], [7.988, 2.516, 20.427], [8.392, 2.861, 15.732], [0.492, 7.605, 17.129], [3.343, 5.784, 13.212], [8.598, 1.914, 17.063], [8.908, 8.938, 16.532], [0.168, 4.62, 16.946], [1.445, 6.012, 14.924], [6.965, 9.354, 18.802], [7.358, 5.156, 16.006], [4.191, 2.836, 17.072], [1.101, 2.436, 18.994], [0.29, 6.16, 16.105], [2.497, 0.419, 14.485], [4.588, 1.177, 17.371], [6.848, 5.854, 18.772], [9.425, 7.711, 20.787], [5.54, 3.946, 17.172], [6.771, 4.337, 20.92], [8.89, 2.932, 18.486], [5.161, 7.788, 15.812], [1.52, 5.881, 19.011], [4.433, 6.269, 19.499], [1.372, 2.546, 14.129]]}, "structure_after_r2SCAN": {"cell_angstrom": [10.5, 10.5, 30.0], "elements": "O O O O O O O O Si O Si O O O Si O Si O O Si O Si O O Si Si Si O O O Si O O O Si O Si O O O Si O O O O O O O O Si Si Si Si O Si O O O O Si O O Si O Si O Si O O O Si Si Hf O O Hf Hf O O O O Hf O O O O O Hf O Hf O O O O Hf O O Hf O Hf O Hf O O O O O O Hf O O O O Hf Hf Hf O Hf O O Hf O O O Hf O Hf O O O Hf Hf O O Hf O Hf O O O Hf O Hf O O Sr V Sr O O O Sr V O V O O O O O O O V O O Sr", "tags": "0010101011011011001010000001111001010101011010001010001011110011101010112121222212122121111211212112121222112222121121221121221221221121111212111111111111111111111111", "positions_angstrom": [[5.346, 7.885, 5.742], [6.791, 5.822, 6.143], [9.686, 9.952, 12.189], [0.037, 2.566, 6.958], [5.136, 4.477, 11.565], [3.437, 4.273, 8.377], [7.009, 6.23, 12.271], [1.665, 0.792, 5.99], [2.963, 9.1, 11.119], [7.897, 1.98, 10.522], [1.586, 2.216, 6.752], [7.169, 4.892, 10.007], [10.299, 7.996, 10.774], [2.336, 8.826, 7.489], [8.19, 0.61, 9.656], [1.635, 3.488, 10.04], [7.77, 0.373, 6.591], [4.191, 5.452, 6.119], [7.487, 3.688, 12.438], [1.474, 7.513, 7.965], [5.616, 1.96, 12.117], [8.383, 5.905, 6.412], [7.542, 0.557, 8.187], [5.347, 9.317, 7.939], [9.937, 8.491, 6.202], [5.214, 8.133, 9.053], [2.143, 9.734, 6.128], [0.106, 3.237, 12.252], [4.773, 7.652, 12.32], [3.903, 8.683, 9.888], [-0.006, 9.639, 10.781], [5.153, 6.782, 8.138], [8.458, 3.424, 8.278], [3.202, 3.212, 12.649], [2.932, 2.97, 9.192], [3.639, 10.131, 12.185], [5.375, 6.476, 6.541], [7.48, 10.064, 10.673], [8.534, 5.994, 8.038], [2.234, 7.83, 11.863], [9.028, 3.075, 6.78], [7.754, 0.898, 12.973], [9.811, 4.769, 10.092], [8.937, 9.77, 6.292], [1.129, 5.591, 11.596], [9.098, 7.178, 5.666], [3.725, 9.862, 5.687], [1.899, 6.135, 7.185], [9.748, 0.069, 9.649], [8.52, 4.809, 9.148], [6.258, 7.677, 11.855], [2.922, 4.879, 6.946], [5.168, 9.394, 6.31], [10.449, 7.977, 7.657], [8.05, 9.986, 12.19], [0.84, 8.941, 5.423], [6.333, 7.827, 10.206], [1.587, 9.926, 10.647], [7.256, 8.697, 12.742], [3.544, 10.303, 13.764], [6.382, 10.398, 5.877], [2.355, 1.893, 8.139], [1.119, 7.055, 10.944], [4.068, 2.426, 10.172], [7.229, 2.118, 12.02], [8.192, 1.866, 6.083], [4.403, 2.967, 11.675], [2.261, 3.598, 6.155], [1.746, 7.056, 9.465], [8.988, 4.465, 5.928], [0.516, 4.125, 11.033], [6.719, 4.826, 11.53], [4.455, 3.059, 23.629], [4.709, 9.592, 14.556], [3.166, 4.812, 23.999], [6.255, 8.238, 18.284], [1.789, 4.811, 22.53], [0.667, 10.062, 22.233], [8.447, 6.554, 22.039], [8.441, 10.056, 22.038], [5.342, 6.651, 14.78], [4.451, 10.059, 23.63], [10.026, 6.678, 18.399], [5.92, 6.56, 22.232], [5.606, 8.309, 24.05], [6.796, 3.069, 18.798], [3.193, 10.06, 22.047], [5.945, 4.961, 18.804], [2.376, 8.333, 20.315], [0.642, 4.902, 18.505], [10.555, 1.472, 16.53], [8.411, 8.308, 23.991], [7.297, 1.154, 20.336], [9.772, 4.753, 20.075], [1.788, 8.312, 22.531], [9.486, 7.05, 15.101], [3.16, 1.31, 24.001], [3.4, 10.267, 19.928], [4.53, 4.682, 20.326], [4.457, 6.559, 23.627], [9.769, 1.435, 19.832], [7.04, 4.811, 22.524], [4.475, 1.572, 19.626], [10.852, 8.312, 24.054], [5.607, 4.81, 24.052], [3.163, 8.312, 24.003], [6.94, 8.364, 16.175], [1.949, 4.797, 20.372], [9.7, 10.059, 23.622], [3.197, 6.563, 22.046], [0.669, 3.062, 22.233], [5.916, 10.062, 22.234], [4.049, 4.019, 18.085], [9.702, 3.06, 23.623], [6.179, 1.113, 18.466], [0.775, 1.165, 18.512], [5.603, 1.311, 24.054], [3.212, 3.138, 19.866], [8.41, 1.312, 23.987], [10.85, 1.31, 24.051], [0.873, 8.261, 18.697], [3.661, 3.775, 15.303], [8.413, 4.813, 24.0], [7.316, 8.295, 20.277], [7.033, 1.311, 22.522], [8.444, 3.068, 22.039], [8.713, 10.0, 19.911], [0.672, 6.562, 22.238], [10.854, 4.809, 24.053], [2.026, 1.323, 20.383], [1.786, 1.311, 22.529], [9.701, 6.558, 23.625], [7.8, 1.49, 16.826], [2.119, 10.133, 18.418], [7.036, 8.311, 22.521], [5.075, 9.772, 18.987], [3.31, 6.384, 20.001], [4.562, 8.075, 16.909], [10.096, 9.91, 18.342], [3.195, 3.057, 22.047], [8.691, 6.581, 19.914], [5.917, 3.062, 22.234], [8.498, 3.106, 19.911], [9.006, 3.39, 15.168], [0.835, 8.204, 16.63], [3.469, 5.802, 13.166], [9.114, 2.502, 16.554], [9.192, 9.494, 16.114], [0.658, 5.138, 16.46], [1.634, 6.691, 14.458], [7.489, 9.93, 18.265], [7.658, 5.51, 14.856], [4.692, 3.468, 16.545], [1.632, 3.027, 18.455], [0.556, 6.725, 15.694], [2.383, 0.568, 14.406], [5.066, 1.804, 16.849], [7.356, 6.46, 18.311], [9.936, 8.316, 20.266], [6.082, 4.516, 16.615], [7.282, 4.919, 20.408], [9.398, 3.497, 17.981], [5.375, 8.156, 15.47], [2.04, 6.485, 18.479], [4.994, 6.859, 19.13], [1.376, 2.772, 14.212]]}, "run_times": ["melt and quench of 2 cells with the learned potential PET-MAD, 64 runs (166 atoms): 2,007 to 5,670 s each on 4 vCPUs (AMD EPYC, Intel Xeon).", "r²SCAN relaxation, 128 runs (166 atoms): 115 to 1,144 s each on 16 vCPUs (AMD EPYC, Intel Xeon).", "HSE06 single point, 4 runs (166 atoms): 723 to 1,045 s each on 16 vCPUs (AMD EPYC, Intel Xeon)."]}